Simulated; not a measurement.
{"formula": "ZnS", "space_group": "F-43m", "property": "infrared spectrum", "method": {"name": "r²SCAN, from the harmonic vibrations at Γ and the Born charges", "program": "dft", "known_error": "In our tests of r²SCAN on 200 measured infrared and Raman lines of 41 crystals, half of the frequencies were within 1.6% and nine in ten within 7%, soft ones worst, but no intensity was compared with a measurement."}, "notes": ["By symmetry, the optical modes are T2, seen in both Raman and infrared spectra.", "The lines are at their harmonic, transverse frequencies. Stability away from Γ wasn't calculated. Intensities are areas, averaged over directions and for a mole of the formula as it's written. A relative one has the largest as 100. Only the main shares of the kinetic energy are given.", "The remaining notes are on the crystal's structure and ground state.", "The gap in r²SCAN is typically 20 to 30% too narrow, by our tests."], "values": {"infrared_active_lines": 1, "strongest_line_cm-1": 273, "its_intensity_km_per_mol": 537, "total_intensity_km_per_mol": 537, "highest_polar_longitudinal_frequency_cm-1": 342, "lines": [{"frequency_cm-1": 273, "symmetry": "T2", "relative_intensity": 100, "raman_active": true, "kinetic_energy": "S 67%, Zn 33%"}]}, "measured": ["The measured highest Raman-active phonon that isn't an LO mode is 278 cm⁻¹, at 16 K, by Raman scattering (Serrano et al., Physical Review B, 2004).", "A measured frequency includes anharmonicity, which a harmonic one leaves out, and a mode that the measurement doesn't see can lie higher.", "Measured: zone-centre LO phonon 43.2 meV (zincblende, 4 K).", "Measured: zone-centre LO phonon 352 cm⁻¹ (cubic, 300 K).", "Measured: zone-centre LO phonon 352 cm⁻¹ (zincblende, 298 K)."], "structure": {"cell": {"a": 5.39}, "sites": [["Zn", "4a", 0, 0, 0], ["S", "4c", 0.25, 0.25, 0.25]], "relaxed_in": "r²SCAN", "starting_structure": "a measured one from the Crystallography Open Database"}, "ground_state": {"method": "r²SCAN", "program": "dft", "energy_above_hull_meV_per_atom": 0, "magnetic_order": "none"}, "notes_on_the_results": {"notes": ["The Born charges, as means over directions and each element's atoms, are 1.99 for Zn and −1.99 for S. A flat surface's strongest phonon polariton, at which the permittivity is −1, lies at 332 cm⁻¹."]}, "run_times": {"this_property": ["r²SCAN DFPT Γ-point phonons, permittivity and Born charges with their ground state (2 atoms, 7×7×7 k-mesh, 8×8×8 k-mesh for the field's response in a reduced basis): 71 s on 4 vCPUs (Intel Xeon)."]}}